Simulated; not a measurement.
{"formula": "VNiPd2As2", "space_group": "Pmc2_1", "property": "magnetic ground state among collinear orders", "method": {"name": "r²SCAN", "program": "dft", "known_error": "On metals of V to Ni other than oxides and halides in our tests, it told rightly whether a magnet has a net moment or is an antiferromagnet in 82 of 96, made strong magnets' net moments 14% too large on average, and gave moments to 13 of 22 that have no magnetic order. Its competing phases and elements may have used any of our builds. Put on one zero, their energies agreed within 0.13 meV per atom in nine of ten, but about one magnetic run in fifty ended in another state."}, "notes": ["The moments are spins alone, and a site's is that within a sphere whose radius is about 0.4 of its atom's shortest bond.", "Plain r²SCAN's moments in the antiferromagnetic metals that we tested were about right where the measured ones are large, but 1 to 2 μB too high where those are about 2 μB or less. Plain r²SCAN also gives moments, small or large, to many metals that have no magnetic order."], "caution": "Some of these results are doubtful; see the notes after them.", "values": {"magnetic_order": "antiferromagnetic", "kind_of_order_is_decided_in_this_method": true, "net_moment_μB_per_formula_unit": 0.0, "site_moments_μB": {"V": [1.76, -1.76]}, "list_of_orders": [{"order": "the ground state's order (spins opposed in all of the V–V pairs at 3.26 Å, all at 3.76 Å, none at 7.20 Å and all at 7.43 Å)", "energy_meV_per_magnetic_atom": -81}, {"order": "spins opposed in all of the V–V pairs at 3.26 Å, none at 3.76 Å, none at 7.20 Å and all at 7.43 Å", "energy_meV_per_magnetic_atom": -62}, {"order": "spins opposed in all of the V–V pairs at 3.26 Å, all at 3.76 Å, all at 7.20 Å and none at 7.43 Å", "energy_meV_per_magnetic_atom": -57}, {"order": "spins opposed in half of the V–V pairs at 3.26 Å, all at 3.76 Å, half at 7.20 Å and none at 7.43 Å", "energy_meV_per_magnetic_atom": -42}, {"order": "parallel spins", "energy_meV_per_magnetic_atom": 0}]}, "structure": {"cell": {"a": 3.746, "b": 7.451, "c": 6.294}, "sites": [["V", "2a", 0, 0.0623, 0], ["Ni", "2b", 0.5, 0.1771, 0.3289], ["Pd", "2a", 0, 0.3422, 0.6092], ["Pd", "2b", 0.5, 0.3769, 0.95], ["As", "2a", 0, 0.3464, 0.2228], ["As", "2b", 0.5, 0.1124, 0.6993]], "relaxed_in": "r²SCAN", "starting_structure": "a calculated one from the Alexandria database"}, "ground_state": {"method": "r²SCAN", "program": "dft", "energy_above_hull_meV_per_atom": 37}, "notes_on_the_results": {"notes": ["By their coarse meshes of k-points, the list's energies can be several meV off.", "Spins are opposed in all of the V–V pairs at 3.28 Å and in all at 3.75 Å. The spins form alternating (112) layers, 2.3 Å apart.", "This is the lowest state found from 13 collinear starts. The list's distances and energies, per V, are from rougher runs with fewer k-points, on the structure relaxed from parallel spins. With the two compared states relaxed and with the full k-points, this state lies 93 meV per V below parallel spins. The list leaves out further states, from −39 up."]}}